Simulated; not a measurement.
{"formula": "C14H10N6S4Zn", "space_group": "P2_12_12", "property": "point defect", "of": {"defect": "Zn vacancy"}, "method": {"name": "r²SCAN+rVV10 supercell at one k-point, searched from several starting structures in PBEsol, corrected for its size, and set against HSE06's band edges", "program": "VASP 6.6.1, with our DFT code for the band edges and the permittivity, and pydefect 0.10.1 for the correction"}, "notes": ["Charges from +2 to −2 were calculated, in a supercell of 140 atoms whose images lie 10.8 Å apart. There, at one mean-value k-point, away from Γ, VASP relaxed 16 defect structures with PBEsol, and then, with r²SCAN+rVV10, the best at each charge that the defect held. A relaxation stops, often at its first step in the second functional, once it is predicted to gain under 4 meV more in the first or 8 meV in the second, and that gain is counted. One that runs out of steps may have up to 50 meV left. The size correction (after Kumagai and Oba) uses a static permittivity of 5.1 to 5.4 by axis.", "Only the nearest neighbours are listed, so longer bonds may be left out."], "caution": "Some of these results are doubtful; see the notes after them.", "structure": {"cell": {"a": 12.85, "b": 12.652, "c": 5.391}, "sites": [["Zn", "2a", 0, 0, 0.1842], ["C", "4c", 0.0343, 0.3807, 0.132], ["C", "4c", 0.0365, 0.4551, 0.9413], ["C", "4c", 0.0817, 0.8233, 0.8363], ["C", "4c", 0.1022, 0.2967, 0.1247], ["C", "4c", 0.109, 0.4448, 0.7505], ["C", "4c", 0.17, 0.0547, 0.5684], ["C", "4c", 0.1766, 0.3604, 0.7536], ["N", "4c", 0.047, 0.8834, 0.9802], ["N", "4c", 0.1107, 0.0511, 0.4029], ["N", "4c", 0.1705, 0.2893, 0.9375], ["H", "4c", 0.0225, 0.6151, 0.2801], ["H", "4c", 0.1033, 0.2334, 0.2596], ["H", "4c", 0.1153, 0.5029, 0.6039], ["H", "4c", 0.217, 0.2228, 0.9279], ["H", "4c", 0.2362, 0.3465, 0.6144], ["S", "4c", 0.1294, 0.7381, 0.6433], ["S", "4c", 0.2468, 0.5581, 0.206]], "relaxed_in": "r²SCAN+rVV10", "starting_structure": "a measured one from the Crystallography Open Database"}, "values": {"stable_charges": null, "transition_levels": null, "formation_energy_with_fermi_level_at_valence_band_top_eV": null, "formation_energy_with_fermi_level_in_mid_gap_eV": null}, "ground_state": {"method": "r²SCAN+rVV10", "program": "our DFT code", "energy_above_hull_meV_per_atom": 227, "magnetic_order": "none"}, "notes_on_the_results": {"notes": ["The band edges are HSE06's, by our DFT code, 2.6 eV apart. Aligned by the mean electrostatic potential, HSE06's valence-band top lies 0.40 eV below r²SCAN+rVV10's, and its conduction-band bottom 0.36 eV above r²SCAN+rVV10's, whose gap is 1.86 eV with the supercell's settings. Unless it is said below, a deep level stays put while those edges move, so its depth changes by that edge's shift.", "The defect's levels aren't settled, since at a charge of 0 a run didn't finish or didn't settle, and at a charge of +2 the whole cell rearranged.", "The study goes on without counting those runs of the defect, so none of the numbers below is settled. As the Fermi level rises through the gap, the defect's charge goes from 0 to −2. (0/−2) lies 1.44 eV above the valence-band top and 1.19 eV below the conduction-band bottom. It takes more than one electron at once (negative U), and there the charge −1 lies 0.46 eV higher.", "At a charge of 0, one N atom nearby moves 1.1 Å, and then has 1 C at 1.20 Å and 1 N at 1.29 Å, while 3 other N atoms move 0.8 to 1.0 Å. At a charge of −2, one N atom nearby moves 1.1 Å away from the site, and then has 1 C at 1.18 Å, while 5 other N atoms move 0.6 to 1.1 Å.", "Formation energy, not settled: 4.03 eV with the Fermi level in mid-gap (4.03 eV at the valence-band top and 1.64 eV at the conduction-band bottom), with a chemical potential, counted from the element at 0 K, of −1.86 eV for Zn, in equilibrium with elemental C, solid ZnS from the Materials Project, solid C₃H₆N₆, solid (NH₄)₂S₅ from the Materials Project and solid (NH₄)₂S from OQMD. By these energies the crystal can't form from H₂ and N₂ at 1000 K and 1 bar (−0.71 eV for H and −1.03 eV for N), so, of the growths that its competing phases allow, the one that needs the least of those gases is taken, whether or not it is the best. These energies put the crystal 227 meV per atom above its competing phases of other formulas, so it is taken as level with them, which narrows the chemical potentials' range or fixes them.", "At a charge of −1 the defect can capture an electron from the conduction-band bottom, which frees 1.65 eV. Its luminescence isn't settled, since its levels aren't, so these numbers are only for information. The atoms then move, by 2.6 amu^½ Å in mass-weighted distance, and give 0.26 eV to phonons, so the emission peaks at 1.39 eV. Of that relaxation, 0.19 eV is the correction for the cell's size, mostly for the ions' polarisation beyond it. The motion and its forces are only those within the cell. They relax too little within the cell for the phonons' energy to be told from noise, but by a classical estimate the band is 0.27 eV wide at half its height at 300 K. As it came, that energy is 75 meV, for a Huang–Rhys factor of 3.5, which is only for information. The two states' parabolas cross 1.8 eV up, which is the classical barrier to capture without light. Any error in HSE06's gap passes into these energies. This capture is at the level (−1/−2), 0.98 eV above the valence-band top and 1.65 eV below the conduction-band bottom. That isn't among the levels above, since the state at a charge of −1 misses being stable by 0.46 eV where it comes nearest. In that state, with one unpaired electron and 57% of the atoms' spin on four S and two N, one N atom nearby moves 1.1 Å away from the site, and then has 1 C at 1.18 Å, while 5 other N atoms move 0.6 to 1.1 Å.", "At a charge of +2 and 0 at least one starting structure didn't settle, or rearranged the whole cell, and is left out.", "These further numbers aren't settled. Another state at a charge of +2 isn't counted, since the whole cell rearranged. If it is counted, then by r²SCAN+rVV10's own states, at +2, 0, −1 and −2, (+2/0) lies 0.19 eV above the valence-band top.", "The remaining notes are on the crystal's structure and ground state.", "In our tests on crystals of molecules, so narrow a gap in r²SCAN+rVV10 was typically 25 to 40% narrower than HSE06's, which may itself be too narrow."], "on_the_method": {"known_error": "This sort of defect wasn't checked systematically, but donors' levels deeper than 0.1 eV were 0.4 eV from measured ones on average, and anion vacancies' 0.6 eV; formation energies were 0.5 eV off for Schottky and Frenkel pairs, nearly all in halides, and a like calculation of neutral oxygen vacancies was 0.8 eV off."}}, "run_times": {"this_property": ["Our DFT code, r²SCAN single point, 2 runs (70 atoms): 8 s (12 k-points) and 15 s (40 k-points) on 16 vCPUs (AMD EPYC).", "Our DFT code, r²SCAN single point with band energies, 3 runs (70 atoms): from 13 s (12 k-points, bands at 17 k-points) to 38 s (12 k-points, bands at 52 k-points) on 16 vCPUs (AMD EPYC), summing to 68 s.", "Our DFT code, HSE06 single point with band energies (70 atoms, 8 k-points, bands at 1 k-point): 3.1 min on 32 vCPUs (Intel Xeon).", "Our DFT code, r²SCAN DFPT Γ-point phonons, permittivity and Born charges with their ground state (70 atoms, 24 k-points, further k-points of its own for the field's response): 5.0 min on 16 vCPUs (AMD EPYC).", "pydefect, finite-size charge corrections, 20 runs: 2 to 3 s each on 4 vCPUs (AMD EPYC), summing to 46 s.", "Its runs, timed or not, include those on the perfect crystal, and any on an element, but not those behind its hull of competing phases."]}}